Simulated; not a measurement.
{"step": "CH3CH2OH* → CH3CHOH* + H*", "covered_by": "PF3*, 3 in the cell, or 2.9 a nm²", "face": "Ir(111)", "about": "Part of a network of reactions for the thermal atomic layer deposition of Ir on itself. The slab was cut from the crystal at rev-vdW-DF2's lattice (a = 3.859 Å), and is 11.1 Å thick, with its lowest 67% of atoms held. In rev-vdW-DF2's tests of this slab with Cl, CO and an adatom, a finer k-mesh than the energies' moved an energy of adsorption by up to 0.02 eV (1.0%), a wider cell (where the site was the same) by 0.05 eV (2.3%), and more held layers by 0.06 eV (2.9%), where the percentages are of those energies' mean size.", "method": "Plane-wave PAW DFT in our DFT code. rev-vdW-DF2 made the structures and vibrations, from starts that learned potentials proposed, and r²SCAN+rVV10, optB88-vdW and RPBE are single points on those structures. optB88-vdW is close kin to rev-vdW-DF2, so their agreement shows little. RPBE has no dispersion, so it binds large fragments too weakly, to the slab and to each other. A star marks what is adsorbed. Energies are electronic, with no zero-point energy unless they say so. PET-MAD ran with D3 dispersion. The slab is Ir96, with its lowest 64 atoms held, in a cell of 1.03 nm² by 30 Å, with a dipole correction. Its k-mesh is 2×2 shifted for structures and 3×3 shifted for energies, which are extrapolated from a Gaussian smearing of 0.2 eV. Each energy had a search for lower electronic states. rev-vdW-DF2's also tested for a magnet, and the other methods have spin only where it found one. In a bond or a structure the slab's atoms are marked (s) and the layer's (l), and z is from the slab's highest atom under the layer alone. Atoms count as bonded within 1.22 times the sum of their covalent radii plus 0.1 Å, and hollows of different stacking aren't told apart. Wavenumbers are with the slab held still, so by the reduced mass the stretch of a bond to one of its atoms is too low, by up to about half where that atom is much the lighter. The layer is held still too, so the stretch of a heavy atom's bond to one of its light atoms can be several times too low. The layer's copies are spectators, and whatever the equation names is added to them. Every structure has that same count, which stay whole on the slab but are arranged anew, and its energy is taken against the layer alone, as its own search arranged it, which needn't be the lowest way. What is added can squeeze the spectators into the rest of a small cell, which can cost more than on a wide face at this coverage. Only a metal atom that is added, bare or in a complex, may bond to spectators, and not if one of its ligands is their like. Any other bond to one counts as another species, and so as another step. Whether such a layer would form, or last at a process's temperature, isn't tested here. Each reactant and product is at its lowest found, in a cell of its own with the whole layer.", "the_layer_alone_in_rev-vdW-DF2": {"copies_by_their_bonds": {"P to 1 Ir": 3}}, "search": "The learned potential PET-MAD began 18 scans and 40 guesses with the bonds half made, tried tops in 112 further arrangements of the spectators, and refined the lowest. DFT tried 3 of its lowest paths, and a lower one may exist. Moves between sites, of the spectators too, are taken to be faster than the step.", "known_errors": ["Against 15 barriers of small molecules on Ru, Rh, Ir and NiAl, derived from measurements (three are those of functionals that match molecular beams, one of them RPBE), the mean absolute error was 0.41 eV (46% of the mean size) in rev-vdW-DF2, 0.50 (55%) in r²SCAN+rVV10, 0.35 (39%) in optB88-vdW and 0.16 (18%) in RPBE. On average rev-vdW-DF2 put the 7 from the gas 0.56 eV (77%) too low, the 5 splittings on the surface 0.29 eV (31%) too low and the 3 recombinations 0.28 eV (22%) too high. In rev-vdW-DF2, 29 differences between them of over 0.2 eV (0.87 on average) were 58% off, and 86% had the right sign. So rev-vdW-DF2 missed our pass mark (0.2 eV and 25%, with differences under 50% off and 85% right in sign). RPBE met it. Trends between faces are barely tested. No measured case had a halogen, a precursor or a large ligand, or was on Mo or a silicide.", "That check is of clean faces. Among spectators only two values were checked, water's binding among O on Ru and CO's barrier to burning among O on Rh (with 0.44 of a layer, against the measured 0.5), and the mean absolute error was 0.18 eV (20% of the mean size) in rev-vdW-DF2, 0.33 (37%) in r²SCAN+rVV10, 0.18 (21%) in optB88-vdW and 0.27 (30%) in RPBE. These are too few for a pass.", "A lower arrangement may exist. A fragment that is no step's reactant has seldom had such a start.", "Of 161 random states and tops on covered faces, a search twice as long from another seed found one lower by over 0.1 eV for 29 (18%), by 1.12 eV at most, and only a higher one for 25. It found one for 1 of the 2 that had none.", "In 14 random cases with no spin in the narrower cells, VASP's r²SCAN+rVV10 gave the saddles' heights over their two ends within 0.008 eV of this program's on average (1.0% of their mean size), and 0.04 eV at worst."], "outcome": "The top is a saddle that was converged on DFT's forces, with a negative curvature along its mode. DFT relaxations from its two sides gave the structures before and after it. Those could stop at 0.05 eV/Å, so either may be a shelf and no true minimum.", "top_above_the_reactants_eV": {"covered": {"rev-vdW-DF2": 0.68, "r²SCAN+rVV10": 0.7, "optB88-vdW": 0.75, "RPBE": 0.88, "range": "0.20 eV, 27% of their mean size (0.07 eV without RPBE)"}, "clean": {"rev-vdW-DF2": 0.66, "r²SCAN+rVV10": 0.7, "optB88-vdW": 0.75, "RPBE": 0.69}}, "top_above_the_free_molecule_eV": {"covered": {"rev-vdW-DF2": -0.16, "r²SCAN+rVV10": -0.32, "optB88-vdW": -0.18, "RPBE": 0.85, "range": "1.17 eV, 310% of their mean size (0.16 eV without RPBE)", "signs": "differ, but only by RPBE's"}, "clean": {"rev-vdW-DF2": -0.12, "r²SCAN+rVV10": -0.3, "optB88-vdW": -0.08, "RPBE": 0.72}}, "top_above_the_products_eV": {"covered": {"rev-vdW-DF2": 0.92, "r²SCAN+rVV10": 1.03, "optB88-vdW": 0.96, "RPBE": 0.77, "range": "0.26 eV, 28% of their mean size (0.11 eV without RPBE)"}, "clean": {"rev-vdW-DF2": 0.91, "r²SCAN+rVV10": 1.06, "optB88-vdW": 0.92, "RPBE": 0.69}}, "reaction_energy_eV": {"covered": {"rev-vdW-DF2": -0.24, "r²SCAN+rVV10": -0.34, "optB88-vdW": -0.2, "RPBE": 0.11, "range": "0.45 eV, 202% of their mean size (0.14 eV without RPBE)", "signs": "differ, but only by RPBE's"}, "clean": {"rev-vdW-DF2": -0.24, "r²SCAN+rVV10": -0.35, "optB88-vdW": -0.18, "RPBE": 0.0}}, "rise_of_the_top_from_the_clean_face_eV": {"rev-vdW-DF2": -0.04, "r²SCAN+rVV10": -0.03, "optB88-vdW": -0.1, "RPBE": 0.13, "range": "0.23 eV, of values near zero (0.07 eV without RPBE)", "signs": "differ, but only by RPBE's"}, "rates": {"about": "By transition-state theory, at kT/h over the highest in free energy of the top and the two sides, with no tunnelling, diffusion or count of equivalent paths. Where two fragments meet, a constant is per site, and is to be multiplied by both coverages. The adsorbate's atoms vibrate harmonically on a rigid slab, with imaginary modes and those under 50 cm⁻¹ raised to that, which understates the entropy of what is loosely bound. They leave out the layer's own vibrations and the entropy of its arrangements.", "°C": [200, 300, 400], "forward": {"rev-vdW-DF2_zero_point_change_to_the_top_eV": -0.18, "rev-vdW-DF2_prefactor_over_the_top_at_300_°C_per_s": "4.4e+12", "log10_rate_constant_per_s": {"rev-vdW-DF2": [7.2, 8.2, 9.0], "r²SCAN+rVV10": [7.0, 8.1, 8.8], "optB88-vdW": [6.4, 7.6, 8.4], "RPBE": [5.1, 6.5, 7.5], "range": [2.1, 1.7, 1.5], "range_without_RPBE": [0.8, 0.6, 0.6]}}, "backward": {"rev-vdW-DF2_zero_point_change_to_the_top_eV": -0.04, "rev-vdW-DF2_prefactor_over_the_top_at_300_°C_per_s": "5.1e+13", "log10_rate_constant_per_s": {"rev-vdW-DF2": [4.3, 6.0, 7.2], "r²SCAN+rVV10": [3.1, 5.0, 6.3], "optB88-vdW": [3.9, 5.7, 6.9], "RPBE": [5.9, 7.3, 8.3], "range": [2.8, 2.3, 2.0], "range_without_RPBE": [1.2, 1.0, 0.9]}}, "from_the_gas": {"about": "Of an ideal gas that is trapped at every collision, and then either leaves or takes this step, on 15 sites a nm². It assumes a free way to where the path begins, which may be a ready hole in the layer, so the real chance may be orders of magnitude lower.", "collisions_per_site_and_s_at_10_Pa": [12000.0, 11000.0, 10000.0], "log10_chance_per_collision_if_the_way_in_is_free": {"rev-vdW-DF2": [-1.2, -1.6, -1.7], "r²SCAN+rVV10": [-0.1, -0.4, -0.7], "optB88-vdW": [-1.1, -1.4, -1.6], "RPBE": [-12.0, -10.5, -9.3], "range": [11.9, 10.1, 8.6], "range_without_RPBE": [1.1, 1.2, 1.0]}}}, "in_rev-vdW-DF2": {"apart": {"CH3CH2OH*": "O to 1 Ir", "CH3CHOH*": "C to 1 Ir; O to 1 Ir", "H*": "H to 1 Ir"}, "along_the_path": {"before": {"eV_against_the_top_on_the_structures_mesh": -0.45, "parting_C5–H7_Å": 1.17, "bonded": "H to 1 Ir"}, "top": {"eV_against_the_top_on_the_structures_mesh": 0.0, "parting_C5–H7_Å": 1.63, "bonded": "C to 1 Ir; H to 1 Ir"}, "after": {"eV_against_the_top_on_the_structures_mesh": -0.42, "parting_C5–H7_Å": 2.45, "bonded": "C to 1 Ir; H to 3 Ir"}}, "at_the_top": {"bonds_to_the_slab_Å": {"C5–Ir(s)": [2.48], "H7–Ir(s)": [1.63]}, "own_bonds_Å": {"C1–H2": 1.1, "C1–H3": 1.1, "C1–H4": 1.1, "C1–C5": 1.51, "C5–H6": 1.1, "C5–O8": 1.36, "O8–H9": 0.98}, "bader_charge_e": 0.21, "bader_charges_e": {"C1": 0.03, "H2": 0.03, "H3": 0.04, "H4": 0.04, "C5": 0.51, "H6": 0.07, "H7": -0.0, "O8": -1.06, "H9": 0.56}, "work_function_eV": {"the_layer_alone": 5.55, "with_it": 5.18}, "wavenumbers_cm-1": "722i 64 78 88 161 194 235 375 428 479 516 863 910 998 1065 1173 1245 1345 1381 1419 1429 1987 2941 2991 3008 3036 3452", "to_the_nearest_spectators_Å": ["H9–F(l) 2.50", "H6–F(l) 2.67", "H4–F(l) 2.77"], "structure_Å": "C1 0.00 0.00 3.22; H2 0.71 -0.73 2.81; H3 -0.28 -0.32 4.24; H4 0.48 0.99 3.29; C5 -1.25 0.04 2.38; H6 -1.71 -0.94 2.22; H7 -0.38 0.82 1.23; O8 -2.11 1.02 2.78; H9 -2.96 0.91 2.31; Ir(s) -1.03 0.10 -0.09; F(l) -5.21 0.07 2.98; F(l) -0.66 -3.29 2.92; F(l) -0.30 3.62 2.91"}}, "doubts": ["The barrier to getting through the layer from the gas has no estimate here, and may be what limits this step."], "run_times": ["a search for a fragment's layers with the learned potential PET-MAD (128 atoms): 2,328 s on 16 vCPUs (AMD EPYC).", "anneals by molecular dynamics, and relaxations with a learned potential, and not DFT (108 atoms): 124 s on one shared H100.", "relaxations with a learned potential, and not DFT (108 atoms): 2 s on one shared H100.", "rev-vdW-DF2 relaxation of a slab in our DFT code, 5 runs (108 atoms): 72 to 508 s each on 16 vCPUs (AMD EPYC, Intel Xeon).", "rev-vdW-DF2 single point on a slab in our DFT code, with a search for lower electronic states, 4 runs (108 to 117 atoms): 66 to 738 s each on 16 vCPUs (AMD EPYC, Intel Xeon).", "a search for a fragment's poses with the learned potential PET-MAD (105 atoms): 680 s on 16 vCPUs (AMD EPYC).", "a search for a step's saddles with the learned potential PET-MAD, 2 runs (105 to 117 atoms): 1,580 to 2,383 s each on 16 vCPUs (AMD EPYC).", "a search for a fragment's poses among spectators with the learned potential PET-MAD (117 atoms): 676 s on 16 vCPUs (AMD EPYC).", "rev-vdW-DF2 search for a saddle and its ends in our DFT code, with the learned potential PET-MAD choosing the steps (117 atoms): 2,055 s on 16 vCPUs (AMD EPYC).", "r²SCAN+rVV10 single point on a slab in our DFT code, with a search for lower electronic states, 2 runs (108 to 117 atoms): 377 to 1,213 s each on 16 vCPUs (Intel Xeon).", "optB88-vdW single point on a slab in our DFT code, with a search for lower electronic states, 2 runs (108 to 117 atoms): 102 to 170 s each on 16 vCPUs (AMD EPYC, Intel Xeon).", "RPBE single point on a slab in our DFT code, with a search for lower electronic states, 2 runs (108 to 117 atoms): 60 to 97 s each on 16 vCPUs (AMD EPYC, Intel Xeon).", "rev-vdW-DF2 force constants of an adsorbate by finite differences in our DFT code, 2 runs (117 atoms): 1,471 to 1,575 s each on 16 vCPUs (Intel Xeon)."]}